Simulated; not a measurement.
{"formula": "Y4CAsS2", "space_group": "I4/mmm", "property": "Bader charges", "method": {"name": "r²SCAN, with Bader's analysis of the density", "program": "our DFT code", "known_error": "In our tests on over 100 crystals, our DFT code's and VASP's mean charges of an element differed by 0.01 e in the median, and by about 0.3 e at most, in perchlorates, where our DFT code's match a calculation with all the electrons."}, "notes": ["A Bader charge is not an oxidation state: in a salt it's usually smaller, and in an alloy it also counts how the atoms share the space.", "Our own script averages the atoms' charges, and gives any maximum of the density on a bond between two like atoms of a non-metal or metalloid to those atoms.", "Electrons between the atoms, as in an electride, count as an atom's unless the density has a maximum there."], "values": {"mean_charges_e": {"Y": 1.82, "C": -2.24, "As": -1.86, "S": -1.59}, "mean_basin_volumes_Å3": {"Y": 15.0, "C": 23.5, "As": 31.8, "S": 26.5}}, "structure": {"cell": {"a": 5.547, "c": 10.938}, "sites": [["Y", "4c", 0, 0.5, 0], ["Y", "4e", 0, 0, 0.2233], ["C", "2a", 0, 0, 0], ["As", "2b", 0, 0, 0.5], ["S", "4d", 0, 0.5, 0.25]], "relaxed_in": "r²SCAN", "starting_structure": "a calculated one, made by putting other elements into a structure from the Materials Project or the Crystallography Open Database and relaxing it with the learned potential PET-OMat"}, "ground_state": {"method": "r²SCAN", "program": "our DFT code", "energy_above_hull_meV_per_atom": 109, "magnetic_order": "none"}, "run_times": {"this_property": ["Our DFT code, r²SCAN single point with Bader charges (8 atoms, 600 k-points): 19 s on 4 vCPUs (Intel Xeon)."]}}